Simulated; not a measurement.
{"formula": "MoO3", "space_group": "Pna2_1", "property": "Seebeck coefficient against doping and temperature", "of": {"carriers": "holes"}, "method": {"name": "Boltzmann equation at a constant relaxation time, on HSE06's bands with spin–orbit coupling, as our own script fitted them to its levels and r²SCAN's", "program": "The DFT code and BoltzTraP2 26.3.1"}, "notes": ["BoltzTraP2 interpolated the bands from 436 k-points that symmetry leaves distinct, and misses further points near the edges by about 1 meV.", "Each mass is that of one parabolic band with as many holes and the same conductivity or Seebeck coefficient.", "The values without an axis are for grains of all orientations side by side.", "While one sign of carrier conducts, the coefficient depends on how the relaxation time changes with energy, and not on its length. The second set of values has scattering in proportion to the density of states, which in doped crystals missed measurements by more, nearly always falling short, and sometimes had the wrong sign.", "Doping only moves the Fermi level in the static crystal's bands, which is crude at 10²¹ per cm³. Phonon drag and polarons are left out, and whether the crystal can be so doped or so heated isn't calculated.", "The remaining notes are on the crystal's structure and ground state.", "The gap in r²SCAN is typically 20 to 30% too narrow, by our tests."], "caution": "Some of these results are doubtful; see the notes after them.", "structure": {"cell": {"a": 5.587, "b": 5.423, "c": 7.164}, "sites": [["Mo", "4a", 0.0834, 0.006, 0], ["O", "4a", 0.0083, 0.9309, 0.2479], ["O", "4a", 0.1987, 0.2867, 0.4594], ["O", "4a", 0.2512, 0.7711, 0.5362]], "relaxed_in": "r²SCAN", "starting_structure": "a calculated one from the Alexandria database"}, "values": {"net_doping_per_cm3": [1e+18, 1e+19, 1e+20, 1e+21], "seebeck_coefficient_microvolt_per_K": {"300 K": [770, 572, 377, 196], "600 K": [842, 644, 446, 248], "900 K": [872, 674, 476, 277]}, "seebeck_coefficient_with_scattering_by_density_of_states_microvolt_per_K": {"300 K": [668, 471, 282, 156], "600 K": [810, 611, 415, 230], "900 K": [853, 655, 456, 261]}, "seebeck_coefficient_by_axis_microvolt_per_K": {"a": {"300 K": [763, 565, 370, 191], "600 K": [839, 641, 443, 245], "900 K": [870, 672, 474, 275]}, "b": {"300 K": [762, 564, 369, 190], "600 K": [841, 643, 445, 248], "900 K": [874, 676, 477, 279]}, "c": {"300 K": [798, 600, 403, 213], "600 K": [849, 651, 452, 251], "900 K": [873, 675, 476, 276]}}, "conductivity_over_relaxation_time_1e18_per_ohm_m_s": {"300 K": [0.009, 0.09, 0.9, 9.1], "600 K": [0.0094, 0.094, 0.94, 9.4], "900 K": [0.0093, 0.093, 0.93, 9.3]}, "conductivity_over_relaxation_time_by_axis_1e18_per_ohm_m_s": {"a": {"300 K": [0.011, 0.1, 1.0, 10], "600 K": [0.01, 0.1, 1.0, 10], "900 K": [0.01, 0.1, 1.0, 10]}, "b": {"300 K": [0.011, 0.11, 1.0, 10], "600 K": [0.01, 0.1, 1.0, 10], "900 K": [0.01, 0.1, 1.0, 10]}, "c": {"300 K": [0.006, 0.06, 0.61, 6.7], "600 K": [0.0072, 0.072, 0.72, 7.4], "900 K": [0.0072, 0.072, 0.72, 7.2]}}, "fermi_level_below_the_valence_band_top_eV": {"300 K": [-0.15, -0.09, -0.03, 0.04], "600 K": [-0.37, -0.25, -0.13, 0.0], "900 K": [-0.6, -0.42, -0.24, -0.05]}, "conductivity_mass_in_electron_masses": {"300 K": [3.1, 3.1, 3.1, 3.1], "600 K": [3.0, 3.0, 3.0, 3.0], "900 K": [3.0, 3.0, 3.0, 3.0]}, "seebeck_mass_in_electron_masses": {"300 K": [8.5, 8.6, 8.7, 9.3], "600 K": [7.5, 7.5, 7.4, 7.2], "900 K": [6.3, 6.3, 6.3, 6.1]}, "highest_power_factor_over_relaxation_time_1e10_W_per_m_K2_s": {"300 K": 35, "600 K": 58, "900 K": 71}, "doping_at_that_power_factor_per_cm3": {"300 K": 1e+21, "600 K": 1e+21, "900 K": 1e+21}, "seebeck_coefficient_at_that_power_factor_microvolt_per_K": {"300 K": 196, "600 K": 248, "900 K": 277}, "gap_of_these_bands_eV": 3.07}, "ground_state": {"method": "r²SCAN", "program": "dft", "energy_above_hull_meV_per_atom": 0, "magnetic_order": "none"}, "notes_on_the_results": {"notes": ["The bands are r²SCAN's, corrected by a fit to HSE06's own levels at 38 k-points. Near the edges the fit misses a point that is left out of it by about 2 meV, on average.", "The bands have a gap of 3.07 eV, against a gap of 2.19 eV in r²SCAN with spin–orbit coupling.", "Within 0.3 eV of their top, the valence bands have maxima at Γ (one valley), at the zone-boundary point k = (0.5, 0.5, 0) (one valley, 0.06 eV lower), at Γ (one valley, 0.07 eV lower), at a point near k = (0.5, 0.4, 0.5) (2 valleys, with one spin, 0.18 eV lower) and further off at other points. Here k is in the reciprocal axes of the conventional cell. Valleys with a barrier of under 15 meV between them count as one. Where the coupling parts the spins, a valley that is named for a point may lie beside it.", "The highest power factor is sought among the dopings of 10¹⁷ to 10²¹ per cm³ that give the coefficient the carriers' own sign, and leave the Fermi level within 0.5 eV of the gap. At 300, 600 and 900 K it is still rising at one of those limits."], "on_the_method": {"known_error": "In our only tests with gaps over 1 eV in r²SCAN, on three oxides and TiCoSb, whose gaps reach 2.2 eV, it fell short of all 14 measured coefficients, typically by a third."}}, "run_times": {"this_property": ["r²SCAN+SOC single point with band energies, 7 runs (16 atoms, 48 k-points): from 15 s (bands at 8 k-points) to 68 s (bands at 111 k-points) on 16 vCPUs (AMD EPYC), summing to 4.8 min.", "Gaussian-process model of a hybrid's correction to the bands, 3 runs: 5 to 9 s each on 4 vCPUs (Intel Xeon), summing to 22 s.", "HSE06+SOC single point with band energies, 2 runs (16 atoms, 3×3×3 k-mesh, light settings): 5.2 min (bands at 12 k-points) and 5.5 min (bands at 18 k-points) on 16 vCPUs (AMD EPYC).", "BoltzTraP2, band interpolation and Boltzmann transport (16 atoms, 32 bands, 436 irreducible k-points): 29 s on 4 vCPUs (Intel Xeon).", "BoltzTraP2, band interpolation and search for valleys (16 atoms, 32 bands, 436 irreducible k-points): 23 s on 4 vCPUs (Intel Xeon).", "Together these used 4.2 vCPU-hours."]}}